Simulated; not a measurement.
{"formula": "TiSe2", "space_group": "P-3m1", "property": "the elastic constants, and the bulk, shear and Young's moduli", "method": {"name": "small strains, starting from the crystal as relaxed in rev-vdW-DF2", "program": "VASP 6.6.1", "run_in": "rev-vdW-DF2", "as_run": ["VASP strained the relaxed crystal, in rev-vdW-DF2."], "by_quantity": ["bulk modulus: rev-vdW-DF2, Hill's mean"], "in_general": "The cell is strained slightly along each independent direction, its atoms are relaxed, and the elastic constants are read from the stresses, in the ground state's own method and magnetic order. The moduli are Hill's means for a dense polycrystal at 0 K. They say how a perfect crystal gives at first, and nothing of when it yields or breaks. Our DFT code, VASP or ABINIT gives the forces and stresses, and our own scripts fit the constants to them. Outside our DFT code they also relax the atoms, and they correct VASP's stress for its cutoff."}, "notes": ["VASP strained the relaxed crystal, in rev-vdW-DF2."], "values": {"bulk_modulus_in_GPa": 39, "shear_modulus_in_GPa": 26, "Young's_modulus_in_GPa": 64}, "structure": {"cell": {"a": 3.519, "c": 6}, "sites": [["Ti", "1a", 0, 0, 0], ["Se", "2d", "1/3", "2/3", 0.258]], "relaxed_in": "rev-vdW-DF2", "starting_structure": "a measured one from the Crystallography Open Database"}, "notes_on_the_results": {"notes": ["Elastic constants in GPa (atoms relaxed under strains of about 2%, x along a and y in the plane of a and b): C₁₁ = 113, C₁₂ = 25.2, C₁₃ = 16.5, C₃₃ = 44.0, C₄₄ = 17.0, C₁₄ = −5.4.", "A polycrystal, by Hill's mean: bulk modulus 38.7 GPa, shear modulus 26.3 GPa, Young's modulus 64.4 GPa, Poisson's ratio 0.22."]}, "run_times": {"this_calculation": ["The learned potential PET-OMat, finite-difference Hessian to precondition DFT's relaxation, 4 runs (3 atoms): 11 s each on 4 vCPUs (AMD EPYC), summing to 44 s.", "VASP, rev-vdW-DF2 relaxation in a fixed cell for the elastic constants, 4 runs (3 atoms, 5,292 k-points, 3 steps): 6.0 to 8.7 min each on 16 vCPUs, summing to 29 min.", "Together these used 7.7 vCPU-hours."]}}